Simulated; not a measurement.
{"formula": "LiUN2", "space_group": "I4_1/amd", "property": "magnetic ordering temperature, exchange couplings and magnons", "method": {"name": "r²SCAN linear response, with a classical Monte Carlo", "program": "The DFT code and UppASD 6.0.2", "known_error": "Our tests had too few crystals with such spins to give its error."}, "notes": ["The spins are turned slightly, with all the electrons free to relax, and the energy is mapped on E = −Σ J e·e over pairs of unit vectors, so a positive J favours parallel spins.", "The response is on a k-mesh of 243 points, with 92 empty bands and a smearing of 0.05 eV.", "The Curie–Weiss temperature is much rougher than an ordering temperature, and can have the wrong sign where couplings compete.", "With the same couplings, quantum spins S would have mean-field and Curie–Weiss temperatures (S + 1)/S times as large as these classical ones.", "The remaining notes are on the crystal's structure and ground state.", "A partly filled 5f shell has several states in r²SCAN, and a calculation can end in one that is up to 0.1 eV per atom above the lowest, with another gap and another ranking of the magnetic orders. In our tests against measurement, r²SCAN bound U₂N₃ too strongly, by 0.12 to 0.15 eV per atom, though it had UN's formation energy right.", "The ground state's moments on uranium are the spins alone, without the orbital moments that spin–orbit coupling brings. The real moments on uranium, and their order, may be quite different, or they may vanish.", "r²SCAN puts the filled 5f levels of uranium too high and the empty ones too low, so the real gap may be much wider than r²SCAN's.", "With spin–orbit coupling a gap in r²SCAN is usually too narrow, so it needn't be nearer the real one than the gap without.", "r²SCAN can choose the wrong magnetic order, or give one to a crystal that really has none."], "caution": "Some of these results are doubtful; see the notes after them.", "values": {"neel_temperature_K": null}, "structure": {"origin_choice": 2, "cell": {"a": 4.39, "c": 11.083}, "sites": [["Li", "4a", 0, 0.75, 0.125], ["U", "4b", 0, 0.25, 0.375], ["N", "8e", 0, 0.25, 0.167]], "relaxed_in": "r²SCAN", "starting_structure": "a measured one from the Crystallography Open Database"}, "ground_state": {"method": "r²SCAN", "program": "dft", "energy_above_hull_meV_per_atom": 0, "magnetic_order": "antiferromagnetic"}, "notes_on_the_results": {"notes": ["Because of the f moments of U, none of the figures below is given as a value.", "In this calculation it is an insulator. Its spins are U 1.02 μB, with what they induce around them. Spin–orbit coupling is left out, and the functional describes the f moments of U badly, so what follows may be far from the truth.", "The chief couplings in meV, each with the first atom's number of such neighbours and how their spins lie: U–U −8.5 (4 at 3.54 Å, opposed), +0.25 (4 at 4.39 Å, parallel), −0.20 (8 at 5.64 Å, opposed), −0.33 (4 at 7.14 Å, opposed).", "All of one atom's couplings add up to: U +38.0 meV. In such a sum each counts as positive where it favours this order. The model fades them out between 7 and 14 Å, and each sum is of the faded ones, though the chief couplings are given whole. In the model, parallel spins lie 37 meV per spin above this order, with the structure held.", "In the model this order is stable against every small turn, so no spiral, canting or other order lies lower.", "In a classical Monte Carlo (UppASD) it orders at 102 K, against 147 K in mean field. The Curie–Weiss temperature is −140 K.", "Magnons, by UppASD's linear spin-wave theory without anisotropy: their band is 75 meV wide, and long waves travel at 30 km/s in the fastest direction and 22 in the slowest."]}, "run_times": {"this_property": ["r²SCAN single point (8 atoms, 147 k-points, spin-polarised, light settings): 17 s on 4 vCPUs (AMD EPYC).", "r²SCAN single point with exchange couplings (8 atoms, 243 k-points, spin-polarised): 95 s on 16 vCPUs (AMD EPYC).", "UppASD, classical Heisenberg Monte Carlo temperature scan with the model's ground state and spin waves (2 spins and 222 couplings per cell, supercells of some thousands of spins): 25 s on 16 vCPUs (AMD EPYC).", "Together these used 33 vCPU-minutes."]}}